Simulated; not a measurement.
{"formula": "Na2S4O6·2H2O", "space_group": "C2", "property": "electric field gradients and quadrupole couplings", "method": {"name": "r²SCAN", "program": "dft", "known_error": "In our tests on 74 crystals, 83 quadrupole couplings of various elements lay typically 10% from the measured ones, and within 25% four times in five, though small ones can be far off."}, "notes": ["The gradients are for atoms at rest. Vzz is the tensor's principal value of largest size. A coupling is the size of eQVzz/h, for the isotope's tabulated quadrupole moment Q (Stone, IAEA, INDC(NDS)-0833, 2021). A site's number counts its element's sites in the structure's order.", "Our tests had no ²H. Where water or a CH₃, NH₃ or NH₄ group turns, a measured coupling is an average, and can be far smaller.", "The remaining notes are on the crystal's structure and ground state.", "The gap in r²SCAN is typically 20 to 30% too narrow, by our tests."], "caution": "Some of these results are doubtful; see the notes after them.", "structure": {"cell": {"a": 14.514, "b": 6.331, "c": 5.42, "beta": 105.7}, "sites": [["Na", "4c", 0.2278, 0, 0.4784], ["H", "4c", 0.086, 0.6464, 0.258], ["H", "4c", 0.0975, 0.6559, 0.5519], ["S", "4c", 0.0234, 0.085, 0.8414], ["S", "4c", 0.1343, 0.3193, 0.9168], ["O", "4c", 0.0892, 0.5271, 0.8836], ["O", "4c", 0.1245, 0.7058, 0.4171], ["O", "4c", 0.1813, 0.2672, 0.7183], ["O", "4c", 0.193, 0.2801, 0.1767]], "relaxed_in": "r²SCAN", "starting_structure": "a calculated one from the Materials Project"}, "values": {"sites": {"Na": {"Vzz_1e21_V_per_m2": -0.62, "asymmetry": 0.43, "Vzz_axis": "at 53° to its shortest bond (to O)", "isotope": "23Na", "quadrupole_coupling_size_MHz": 1.56, "highest_NQR_line_MHz": 0.804}, "H1": {"Vzz_1e21_V_per_m2": 4.06, "asymmetry": 0.1, "isotope": "2H", "quadrupole_coupling_size_MHz": 0.281, "highest_NQR_line_MHz": 0.218}, "H2": {"Vzz_1e21_V_per_m2": 3.91, "asymmetry": 0.11, "isotope": "2H", "quadrupole_coupling_size_MHz": 0.27, "highest_NQR_line_MHz": 0.21}, "S1": {"Vzz_1e21_V_per_m2": -26.7, "asymmetry": 0.61, "isotope": "33S", "quadrupole_coupling_size_MHz": 44.7, "highest_NQR_line_MHz": 23.7}, "S2": {"Vzz_1e21_V_per_m2": 1.37, "asymmetry": 0.36, "isotope": "33S", "quadrupole_coupling_size_MHz": 2.31, "highest_NQR_line_MHz": 1.18}, "O1": {"Vzz_1e21_V_per_m2": 12.5, "asymmetry": 0.18, "isotope": "17O", "quadrupole_coupling_size_MHz": 7.75, "highest_NQR_line_MHz": 2.31}, "O2": {"Vzz_1e21_V_per_m2": -14.8, "asymmetry": 0.82, "isotope": "17O", "quadrupole_coupling_size_MHz": 9.17, "highest_NQR_line_MHz": 2.5}, "O3": {"Vzz_1e21_V_per_m2": 12.5, "asymmetry": 0.34, "isotope": "17O", "quadrupole_coupling_size_MHz": 7.75, "highest_NQR_line_MHz": 2.28}, "O4": {"Vzz_1e21_V_per_m2": 12.5, "asymmetry": 0.31, "isotope": "17O", "quadrupole_coupling_size_MHz": 7.74, "highest_NQR_line_MHz": 2.28}}}, "ground_state": {"method": "r²SCAN", "program": "dft", "energy_above_hull_meV_per_atom": 40, "magnetic_order": "none"}, "notes_on_the_results": {"notes": ["Where the asymmetry is near 1, Vzz's sign and axis say little."]}, "run_times": {"this_property": ["r²SCAN single point with electric field gradients (18 atoms, 160 k-points): 9 s on 16 vCPUs (AMD EPYC)."]}}